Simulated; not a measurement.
{"material": "amorphous Be₂In₂O₅ on GaN", "family": "amorphous insulators on GaN and silicon carbide", "design": {"channel": "GaN", "host": "In", "guest": "Be", "share": 0.5, "nitrogen": 0}, "what": "one cell of amorphous Be₂In₂O₅", "formula": "Be28In28O70", "method": "Quenched from the melt with the learned potential PET-MAD, which also gave the vibrations, and relaxed with its cell in r²SCAN (our DFT code). The gap with vibrations is from one snapshot, so its difference from the gap at rest is noisy. A gap is at Γ. It passes over one filled level for every 20 anions, and up to as many empty ones that are spread over fewer than ten atoms. The optical permittivity is from r²SCAN in VASP.", "check_against_measurements": {"summary": "Barriers for holes were compared with 18 photoemission values from three groups, mostly of simple oxides on GaN. A change of insulator within one group's values was 0.63 eV off, against 1.03 eV for predicting no change, but among the metal oxides alone it was hardly better than predicting no change. Barriers for electrons failed the same check (1.6 eV off, no better than no change), and oxynitrides, the interface's own dipole and the other properties are unchecked.", "properties": {"barrier for holes": {"bar": "missed, with an error in a change of 0.63 eV, where 0.5 was allowed and predicting no change gives 1.03", "least_change_taken_as_resolved": "0.65 eV"}}, "failed": {"barrier for electrons": "an error in a change of 1.63 eV, against a bar of 0.50 and 1.60 for predicting no change"}}, "known_limit": "Against 12 measured cases on GaN and SiC, ten of this method's conduction edges were within about 0.8 eV, as often high as low. MgO's was about 3 eV too low, and that of an oxide of Al and Ti 1.5 eV too high. So a change in the barrier for electrons between insulators was no better than predicting none.", "caveats": ["By our own rule, a cell is partly crystallised if its cations' strongest Bragg peak is over half a perfect crystal's. Glassy ones have 0.15 to 0.4 of it, and some lie between.", "The hybrid's gaps of these glasses can miss those of real films by about 2 eV either way. Silica's is 9.9 eV against a measured 8.9 (Afanas'ev and Stesmans, 2000), and MgO's barriers on GaN are 2.3 eV for holes and 0.1 for electrons, against a measured 1.2 and 2.8 (Supardan and colleagues, 2019)."], "quench_ps": 15.3, "partly_crystallised": false, "density_g_cm3": 5.153, "optical_permittivity_zz": 3.607, "gap_ev": {"r2scan": 2.185, "hse06": 3.215, "dielectric_dependent_pbe0": 4.208, "dielectric_dependent_pbe0_with_vibrations": 3.904}, "cations": {"Be": {"anions_around": 3.857, "median_bond_angstrom": 1.637}, "In": {"anions_around": 5.286, "median_bond_angstrom": 2.147}}, "largest_force_left_ev_angstrom": 0.053, "structure_from_learned_potential": {"lattice_angstrom": [[11.406, 0.0, 0.0], [0.0, 11.406, 0.0], [0.0, 0.0, 11.406]], "sites_fractional": [["Be", 0.4706, 0.1762, 0.9602], ["O", 0.6628, 0.8497, 0.2299], ["O", 0.088, 0.6899, 0.5868], ["O", 0.2106, 0.1748, 0.8802], ["O", 0.2253, 0.1307, 0.6696], ["Be", 0.2062, 0.2377, 0.3883], ["In", 0.6183, 0.0671, 0.8438], ["In", 0.1777, 0.4732, 0.2882], ["O", 0.293, 0.5531, 0.1788], ["Be", 0.8482, 0.1343, 0.2088], ["In", 0.9581, 0.7135, 0.2872], ["O", 0.5642, 0.6445, 0.1997], ["O", 0.833, 0.3904, 0.8073], ["Be", 0.0369, 0.814, 0.5386], ["O", 0.824, 0.1848, 0.5701], ["Be", 0.5922, 0.3442, 0.0208], ["Be", 0.303, 0.0886, 0.7958], ["O", 0.1071, 0.925, 0.5712], ["Be", 0.0871, 0.4027, 0.0355], ["Be", 0.3875, 0.4172, 0.4496], ["Be", 0.2627, 0.2546, 0.9756], ["Be", 0.0678, 0.1818, 0.8997], ["O", 0.2313, 0.825, 0.9942], ["In", 0.4645, 0.3016, 0.7382], ["In", 0.6809, 0.9971, 0.3312], ["O", 0.7818, 0.7456, 0.0178], ["O", 0.3459, 0.8911, 0.5047], ["Be", 0.607, 0.133, 0.1379], ["In", 0.8849, 0.6271, 0.6138], ["O", 0.5024, 0.4466, 0.0442], ["Be", 0.2289, 0.8183, 0.8568], ["O", 0.9957, 0.1169, 0.1761], ["In", 0.3903, 0.0172, 0.1429], ["O", 0.8046, 0.1261, 0.341], ["O", 0.452, 0.38, 0.3268], ["O", 0.6013, 0.514, 0.4949], ["O", 0.6515, 0.0736, 0.6587], ["In", 0.5754, 0.511, 0.3179], ["Be", 0.1493, 0.6971, 0.7161], ["O", 0.1287, 0.1229, 0.3721], ["In", 0.4906, 0.1995, 0.4022], ["O", 0.523, 0.773, 0.3968], ["O", 0.0397, 0.5173, 0.9727], ["In", 0.8269, 0.2733, 0.9489], ["Be", 0.8993, 0.0265, 0.8551], ["O", 0.6386, 0.3305, 0.6702], ["O", 0.7233, 0.4079, 0.0187], ["O", 0.0146, 0.2723, 0.989], ["O", 0.4749, 0.4712, 0.8089], ["O", 0.8583, 0.8946, 0.8247], ["O", 0.8467, 0.2685, 0.1514], ["O", 0.971, 0.4701, 0.6171], ["Be", 0.7945, 0.2285, 0.4308], ["In", 0.0994, 0.9417, 0.058], ["O", 0.1532, 0.5517, 0.7453], ["O", 0.2826, 0.3346, 0.712], ["O", 0.2854, 0.5035, 0.4461], ["O", 0.4321, 0.1296, 0.8159], ["In", 0.0003, 0.4594, 0.8059], ["O", 0.4292, 0.8393, 0.1827], ["In", 0.955, 0.6733, 0.005], ["O", 0.9052, 0.6659, 0.8134], ["In", 0.7195, 0.7507, 0.8369], ["Be", 0.591, 0.3789, 0.5411], ["In", 0.7039, 0.5847, 0.0919], ["O", 0.3868, 0.6229, 0.9483], ["In", 0.6961, 0.907, 0.0607], ["In", 0.2253, 0.024, 0.4865], ["O", 0.6272, 0.6013, 0.9184], ["Be", 0.7238, 0.3385, 0.1525], ["O", 0.0861, 0.8041, 0.8015], ["O", 0.9549, 0.0783, 0.7284], ["O", 0.2105, 0.0273, 0.173], ["O", 0.6504, 0.2606, 0.469], ["O", 0.7421, 0.9142, 0.4998], ["O", 0.8828, 0.5964, 0.1698], ["O", 0.7081, 0.6319, 0.6883], ["In", 0.9754, 0.2839, 0.5824], ["O", 0.4529, 0.3478, 0.5472], ["Be", 0.4672, 0.8868, 0.4457], ["Be", 0.5463, 0.7759, 0.2548], ["Be", 0.9879, 0.2524, 0.1301], ["In", 0.9047, 0.4376, 0.28], ["O", 0.7362, 0.0627, 0.1439], ["O", 0.0482, 0.3811, 0.1713], ["O", 0.1488, 0.3121, 0.5143], ["Be", 0.6912, 0.2131, 0.6036], ["In", 0.3853, 0.8473, 0.678], ["O", 0.7919, 0.1057, 0.8969], ["Be", 0.6122, 0.9638, 0.5719], ["O", 0.5193, 0.0951, 0.252], ["O", 0.7232, 0.4465, 0.2409], ["Be", 0.8454, 0.8168, 0.4837], ["O", 0.2823, 0.7281, 0.757], ["O", 0.2813, 0.9497, 0.799], ["O", 0.539, 0.0055, 0.4605], ["Be", 0.1872, 0.2462, 0.7575], ["In", 0.1057, 0.9842, 0.7401], ["O", 0.9663, 0.8342, 0.4141], ["Be", 0.2592, 0.2524, 0.5855], ["O", 0.5604, 0.8446, 0.6352], ["O", 0.3203, 0.1841, 0.4692], ["In", 0.8344, 0.0046, 0.6275], ["O", 0.5332, 0.0661, 0.0277], ["O", 0.2444, 0.3041, 0.2729], ["In", 0.6722, 0.4719, 0.7911], ["O", 0.61, 0.2667, 0.1357], ["In", 0.3721, 0.3764, 0.149], ["In", 0.3387, 0.7084, 0.096], ["In", 0.2931, 0.5055, 0.8475], ["O", 0.8884, 0.3304, 0.4207], ["Be", 0.4974, 0.5417, 0.9405], ["O", 0.7993, 0.6865, 0.4598], ["O", 0.5732, 0.2601, 0.9065], ["Be", 0.1106, 0.0956, 0.2443], ["Be", 0.9459, 0.799, 0.7733], ["O", 0.0352, 0.5571, 0.3643], ["O", 0.0308, 0.0418, 0.9209], ["O", 0.0552, 0.2824, 0.7628], ["In", 0.6253, 0.695, 0.5286], ["O", 0.018, 0.7952, 0.128], ["O", 0.6167, 0.8898, 0.8951], ["O", 0.9115, 0.8171, 0.624], ["O", 0.2262, 0.3842, 0.9889], ["O", 0.3671, 0.2124, 0.047], ["In", 0.1434, 0.5135, 0.5536]]}, "structure_after_r2scan": {"lattice_angstrom": [[11.707, 0.258, 0.108], [0.258, 11.011, 0.162], [0.108, 0.162, 11.476]], "sites_fractional": [["Be", 0.4737, 0.1798, 0.9593], ["O", 0.6587, 0.8474, 0.2257], ["O", 0.0937, 0.6773, 0.5854], ["O", 0.2188, 0.1801, 0.8866], ["O", 0.2303, 0.125, 0.6796], ["Be", 0.2078, 0.2319, 0.3871], ["In", 0.6278, 0.0841, 0.8405], ["In", 0.1687, 0.4779, 0.2975], ["O", 0.2813, 0.5605, 0.183], ["Be", 0.8447, 0.1274, 0.2098], ["In", 0.9418, 0.7228, 0.2821], ["O", 0.5563, 0.6459, 0.1938], ["O", 0.8363, 0.3867, 0.8076], ["Be", 0.043, 0.8094, 0.5327], ["O", 0.8139, 0.1842, 0.5699], ["Be", 0.5933, 0.3462, 0.0228], ["Be", 0.3074, 0.0867, 0.8062], ["O", 0.1158, 0.9176, 0.5652], ["Be", 0.0846, 0.4026, 0.0453], ["Be", 0.3829, 0.4194, 0.4448], ["Be", 0.2652, 0.2589, 0.9815], ["Be", 0.0736, 0.1922, 0.896], ["O", 0.21, 0.8113, 0.9968], ["In", 0.4489, 0.3144, 0.7305], ["In", 0.68, 0.9918, 0.3329], ["O", 0.7697, 0.745, 0.0058], ["O", 0.3594, 0.8782, 0.5189], ["Be", 0.6081, 0.1329, 0.1417], ["In", 0.901, 0.6173, 0.5939], ["O", 0.4993, 0.4504, 0.0418], ["Be", 0.2247, 0.8146, 0.8608], ["O", 0.9995, 0.1043, 0.1757], ["In", 0.391, 0.032, 0.1466], ["O", 0.8014, 0.1208, 0.3415], ["O", 0.45, 0.3862, 0.3256], ["O", 0.6048, 0.5148, 0.4934], ["O", 0.6488, 0.0733, 0.6581], ["In", 0.5756, 0.5109, 0.3192], ["Be", 0.1472, 0.6949, 0.7142], ["O", 0.1424, 0.112, 0.3624], ["In", 0.4893, 0.1973, 0.4076], ["O", 0.532, 0.7697, 0.3966], ["O", 0.0311, 0.5185, 0.9811], ["In", 0.8361, 0.274, 0.9571], ["Be", 0.9076, 0.037, 0.8432], ["O", 0.6286, 0.3309, 0.6707], ["O", 0.7214, 0.4097, 0.0196], ["O", 0.0188, 0.2735, 0.9957], ["O", 0.4507, 0.4786, 0.8112], ["O", 0.8644, 0.9068, 0.8058], ["O", 0.8482, 0.2646, 0.1512], ["O", 0.9844, 0.4562, 0.6241], ["Be", 0.7923, 0.2265, 0.4318], ["In", 0.0903, 0.9502, 0.0552], ["O", 0.1482, 0.5505, 0.7628], ["O", 0.2704, 0.3371, 0.6864], ["O", 0.2751, 0.5, 0.449], ["O", 0.4317, 0.1387, 0.821], ["In", 0.9946, 0.4647, 0.8149], ["O", 0.4251, 0.8476, 0.1906], ["In", 0.9454, 0.6809, 0.0073], ["O", 0.9073, 0.6677, 0.8173], ["In", 0.7224, 0.7493, 0.8249], ["Be", 0.5876, 0.3793, 0.5389], ["In", 0.6964, 0.5878, 0.0869], ["O", 0.3936, 0.6449, 0.9558], ["In", 0.6861, 0.9112, 0.0556], ["In", 0.2358, 0.0044, 0.4742], ["O", 0.6213, 0.5994, 0.9017], ["Be", 0.7242, 0.3377, 0.1551], ["O", 0.0852, 0.8052, 0.7936], ["O", 0.9657, 0.0895, 0.7002], ["O", 0.2128, 0.0284, 0.1572], ["O", 0.6453, 0.2599, 0.4677], ["O", 0.7422, 0.9113, 0.5049], ["O", 0.869, 0.6035, 0.1689], ["O", 0.7279, 0.6254, 0.6791], ["In", 0.9709, 0.2676, 0.5883], ["O", 0.4529, 0.3513, 0.5431], ["Be", 0.475, 0.8817, 0.4544], ["Be", 0.544, 0.7782, 0.2532], ["Be", 0.9884, 0.2483, 0.1341], ["In", 0.9008, 0.4398, 0.281], ["O", 0.7384, 0.0603, 0.1445], ["O", 0.0457, 0.3734, 0.1798], ["O", 0.1399, 0.2927, 0.5115], ["Be", 0.6839, 0.21, 0.6004], ["In", 0.3956, 0.8355, 0.694], ["O", 0.7996, 0.1135, 0.8872], ["Be", 0.6143, 0.9613, 0.5776], ["O", 0.5197, 0.0963, 0.2551], ["O", 0.7224, 0.4453, 0.2424], ["Be", 0.8528, 0.8201, 0.4829], ["O", 0.2787, 0.7187, 0.7602], ["O", 0.2877, 0.9422, 0.8098], ["O", 0.5409, 0.0034, 0.4665], ["Be", 0.1902, 0.2487, 0.7585], ["In", 0.1135, 0.9868, 0.7303], ["O", 0.9689, 0.8388, 0.411], ["Be", 0.25, 0.2342, 0.5824], ["O", 0.5659, 0.836, 0.6416], ["O", 0.3205, 0.1743, 0.4709], ["In", 0.8347, 0.0009, 0.6316], ["O", 0.5403, 0.0653, 0.0328], ["O", 0.2494, 0.3077, 0.2774], ["In", 0.6754, 0.465, 0.7856], ["O", 0.613, 0.2697, 0.14], ["In", 0.3707, 0.3857, 0.1522], ["In", 0.3368, 0.7196, 0.1064], ["In", 0.2842, 0.5352, 0.8731], ["O", 0.8846, 0.3279, 0.4239], ["Be", 0.4944, 0.5474, 0.935], ["O", 0.8089, 0.6881, 0.4493], ["O", 0.5758, 0.2639, 0.909], ["Be", 0.1169, 0.088, 0.2381], ["Be", 0.9495, 0.7974, 0.7652], ["O", 0.0201, 0.5618, 0.3563], ["O", 0.0329, 0.0493, 0.9049], ["O", 0.0609, 0.2807, 0.7755], ["In", 0.6404, 0.6943, 0.526], ["O", 0.9908, 0.813, 0.1219], ["O", 0.6254, 0.899, 0.8838], ["O", 0.9179, 0.8111, 0.6171], ["O", 0.2245, 0.3921, 0.0003], ["O", 0.3719, 0.2156, 0.0496], ["In", 0.1632, 0.4843, 0.5853]]}, "run_times": ["r²SCAN and HSE06 on the channel's crystal in our DFT code (4 atoms): 11 s on 16 vCPUs (Intel Xeon).", "melt, quench and vibrations of the glass with PET-MAD, 6 runs (126 atoms): 3,233 to 3,414 s each on 4 vCPUs (AMD EPYC).", "r²SCAN relaxation of the glass in our DFT code, 6 runs (126 atoms): 180 to 703 s each on 16 vCPUs (AMD EPYC, Intel Xeon).", "levels of the glass in our DFT code, once with HSE06 and twice with dielectric-dependent PBE0, 6 runs (126 atoms): 231 to 621 s each on 16 vCPUs (AMD EPYC, Intel Xeon).", "melt and quench of the insulator on the channel with PET-MAD, 10 runs (312 atoms): 873 to 2,025 s each on 16 vCPUs (AMD EPYC, Intel Xeon).", "r²SCAN relaxation of the stack in our DFT code, 10 runs (402 atoms): 363 to 911 s each on 16 vCPUs (AMD EPYC, Intel Xeon)."]}